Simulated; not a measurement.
{"material": "amorphous Ga₀.₇Nb₀.₃O₁.₈ on monolayer MoS₂", "family": "amorphous insulators on monolayer channels", "design": {"channel": "MoS2", "host": "Ga", "guest": "Nb", "share": 0.3, "nitrogen": 0}, "what": "one periodic stack of amorphous Ga₀.₇Nb₀.₃O₁.₈ and monolayer MoS₂, with two interfaces", "formula": "Ga31Mo12Nb13H8O83S24", "method": "A stack is periodic, with one perfect trigonal prismatic sheet of 12 formula units between the two faces of a film of the insulator. The film was melted and quenched alone by the learned potential PET-MAD, with every mass set to 25 u, and four hydrogens on each face, which extra anions balance (two H₂O in an oxide). Restraints kept it within 21 Å, the anions apart, and each hydrogen on an anion near its face. That potential, with D3's dispersion, laid the sheet on the film and set the stack's height. Then r²SCAN+rVV10 relaxed its atoms for up to about eight steps at Γ, and r²SCAN at one other k-point lined up the sheet and the film's middle by the potentials at their atoms. The insulator's edges are medians over 6 cells of the glass alone, which PET-MAD quenched and r²SCAN relaxed. They are from PBE0 with 1/ε∞ of exact exchange, in one snapshot of PET-MAD's zero-point and 300 K vibrations. The sheet is cut from the 2H crystal, as r²SCAN+rVV10 relaxes that. Its edges are the free sheet's in HSE06, each moved as spin–orbit coupling moves r²SCAN's. The code is our DFT code, but for the crystal, the spin–orbit shifts and the glass's ε∞, which are VASP's.", "check_against_measurements": {"summary": "This method failed its check, against 20 barriers for holes by photoemission on MoS₂ and WS₂ of one or more layers. A change of insulator was 1.31 eV off (root mean square), where 0.5 was allowed and predicting no change gives 1.28. The values were 1.0 eV off, and the worst, one each of TiO₂ and ZnO, 2.5 eV. Three changes of channel on silica were 0.95 eV off, against 0.57. Six conduction edges by internal photoemission were from 0.4 eV too low to 1.4 eV too high. These figures are from before hydrogen was tethered to the anions in the melt. The channel's gap, which the barrier for electrons subtracts, is unchecked, as are the density, the permittivity and the bonds.", "properties": {}}, "caveats": ["The barriers rest on the dipoles of the film's faces, which the potential and the assumed amount of hydrogen set, and the standard errors leave that out. The potential feels no long-range field, and nothing keeps a film unpolarised. So a stack's barriers are for the film's middle, between faces whose own can differ by 2 eV. An insulator that is grown on a sheet may meet it quite differently, and its screening of the sheet's gap isn't included.", "A stack has a gap if r²SCAN gives it over 0.3 eV at its one k-point. The others are averaged in, and the mean is unsound if they are the majority.", "By our own rule, a cell is partly crystallised if its cations' strongest Bragg peak is over half a perfect crystal's. Glassy ones have 0.15 to 0.4 of it, and some lie between.", "The hybrid's gaps of these glasses can miss those of real films by about 2 eV either way. Silica's is 9.9 eV against a measured 8.9 (Afanas'ev and Stesmans, 2000).", "The quick quench leaves defects in some films, such as molecules of water, or silicon with under four anions."], "this_stack": {"electron_barrier_ev": 0.804, "hole_barrier_ev": 3.01, "r2scan_gap_at_one_k_point_ev": 1.58}, "mean_of_all_stacks": {"electron_barrier_ev": 1.098, "hole_barrier_ev": 2.716, "percent_with_a_gap": 100.0}, "partly_crystallised": false, "strongest_bragg_peak_of_the_cations": 0.257, "closest_pair_across_without_hydrogen": {"atoms": "S–O", "angstrom": 2.9}, "hydrogens_on_no_anion": 0, "oxygens_with_two_or_more_hydrogens": 0, "quench_ps": 15.3, "structure_from_learned_potential": {"lattice_angstrom": [[11.0, 0.0, 0.0], [-5.5, 9.526, 0.0], [0.0, 0.0, 26.197]], "sites_fractional": [["Mo", 0.1555, 0.6543, 0.0568], ["S", 0.8212, 0.3205, 0.9969], ["S", 0.8214, 0.3212, 0.1156], ["Mo", 0.322, 0.9887, 0.0567], ["S", 0.989, 0.6568, 0.9985], ["S", 0.9881, 0.6544, 0.1157], ["Mo", 0.1549, 0.1541, 0.0566], ["S", 0.8225, 0.8216, 0.9971], ["S", 0.8213, 0.8221, 0.1158], ["Mo", 0.3206, 0.4871, 0.0568], ["S", 0.9883, 0.1538, 0.9969], ["S", 0.9882, 0.1544, 0.1156], ["Mo", 0.4882, 0.8211, 0.057], ["S", 0.1549, 0.488, 0.9971], ["S", 0.1537, 0.4866, 0.116], ["Mo", 0.4877, 0.3203, 0.0555], ["S", 0.1561, 0.9886, 0.9976], ["S", 0.1559, 0.9893, 0.1162], ["Mo", 0.6553, 0.6541, 0.0564], ["S", 0.3203, 0.3216, 0.9976], ["S", 0.3221, 0.3205, 0.1154], ["Mo", 0.8218, 0.9878, 0.0564], ["S", 0.4878, 0.6543, 0.9975], ["S", 0.4887, 0.6537, 0.1162], ["Mo", 0.6543, 0.1539, 0.0565], ["S", 0.3218, 0.8213, 0.9977], ["S", 0.3215, 0.8222, 0.1161], ["Mo", 0.8206, 0.4871, 0.0563], ["S", 0.488, 0.1533, 0.9967], ["S", 0.4882, 0.1557, 0.1156], ["Mo", 0.9889, 0.8231, 0.0571], ["S", 0.6554, 0.4882, 0.9966], ["S", 0.6524, 0.4854, 0.1149], ["Mo", 0.9881, 0.3204, 0.0562], ["S", 0.6544, 0.9866, 0.9976], ["S", 0.6557, 0.9883, 0.116], ["O", 0.32, 0.6621, 0.2276], ["O", 0.1758, 0.028, 0.6378], ["O", 0.7295, 0.3926, 0.6548], ["Ga", 0.3714, 0.2654, 0.7208], ["O", 0.0694, 0.3065, 0.7483], ["Ga", 0.1188, 0.4706, 0.7881], ["O", 0.2348, 0.4936, 0.838], ["O", 0.8991, 0.2974, 0.6833], ["O", 0.9915, 0.3879, 0.3877], ["Ga", 0.9387, 0.8389, 0.8289], ["O", 0.3911, 0.3221, 0.4732], ["O", 0.2659, 0.2414, 0.7821], ["O", 0.3718, 0.1395, 0.3363], ["O", 0.4674, 0.7978, 0.466], ["O", 0.9994, 0.0298, 0.5504], ["O", 0.3626, 0.5221, 0.7261], ["Ga", 0.1784, 0.5085, 0.3755], ["O", 0.8201, 0.2808, 0.4622], ["Ga", 0.7864, 0.4088, 0.5305], ["Ga", 0.459, 0.6112, 0.5851], ["Ga", 0.5473, 0.2977, 0.33], ["Ga", 0.563, 0.2224, 0.7979], ["Ga", 0.8285, 0.414, 0.407], ["O", 0.7935, 0.4931, 0.4693], ["Ga", 0.1806, 0.7251, 0.5999], ["O", 0.0771, 0.9753, 0.7847], ["O", 0.5845, 0.5606, 0.6138], ["Nb", 0.1675, 0.4406, 0.6789], ["O", 0.7415, 0.0223, 0.507], ["O", 0.8337, 0.821, 0.6143], ["Nb", 0.0576, 0.9103, 0.5224], ["Ga", 0.8675, 0.6763, 0.445], ["O", 0.3092, 0.2704, 0.5624], ["O", 0.848, 0.6491, 0.8183], ["O", 0.1893, 0.1545, 0.3978], ["Ga", 0.2567, 0.3452, 0.5105], ["O", 0.7875, 0.0494, 0.6137], ["O", 0.5959, 0.3338, 0.553], ["O", 0.514, 0.7231, 0.3683], ["O", 0.3447, 0.9554, 0.4105], ["O", 0.5119, 0.5505, 0.8136], ["Nb", 0.5301, 0.6772, 0.742], ["O", 0.8319, 0.2858, 0.5683], ["O", 0.0721, 0.1617, 0.843], ["Ga", 0.7472, 0.6745, 0.567], ["O", 0.9689, 0.0028, 0.7017], ["O", 0.0884, 0.8885, 0.3459], ["O", 0.325, 0.533, 0.527], ["O", 0.3074, 0.3639, 0.2367], ["O", 0.6728, 0.1463, 0.7811], ["O", 0.3776, 0.8423, 0.3208], ["Ga", 0.2217, 0.2123, 0.6227], ["O", 0.3036, 0.5388, 0.6299], ["Ga", 0.6735, 0.102, 0.459], ["O", 0.2422, 0.431, 0.4251], ["O", 0.0601, 0.6696, 0.2784], ["O", 0.5759, 0.3692, 0.2667], ["Nb", 0.2681, 0.6447, 0.4868], ["Ga", 0.9662, 0.7017, 0.3285], ["O", 0.673, 0.3876, 0.8364], ["O", 0.6789, 0.6461, 0.7363], ["O", 0.0471, 0.8482, 0.4465], ["O", 0.6661, 0.0415, 0.8805], ["O", 0.3858, 0.0697, 0.5766], ["O", 0.0769, 0.517, 0.4862], ["O", 0.6724, 0.3011, 0.3725], ["Ga", 0.0116, 0.3437, 0.4545], ["O", 0.2336, 0.0446, 0.4898], ["Nb", 0.6121, 0.634, 0.3568], ["Nb", 0.9832, 0.8837, 0.6579], ["O", 0.5713, 0.8056, 0.6889], ["O", 0.8692, 0.764, 0.5092], ["Ga", 0.9031, 0.5531, 0.6422], ["O", 0.2618, 0.7549, 0.5366], ["Ga", 0.3332, 0.3321, 0.4085], ["Ga", 0.0458, 0.1266, 0.7619], ["Nb", 0.4231, 0.1804, 0.5195], ["Ga", 0.5843, 0.3964, 0.6188], ["O", 0.8072, 0.8946, 0.8424], ["Ga", 0.8574, 0.2521, 0.7511], ["Nb", 0.4403, 0.8574, 0.3881], ["O", 0.0812, 0.8174, 0.5769], ["O", 0.8327, 0.5622, 0.5766], ["Nb", 0.2187, 0.0862, 0.8403], ["Nb", 0.1939, 0.9874, 0.4006], ["O", 0.2394, 0.5402, 0.3104], ["Ga", 0.3337, 0.4079, 0.8258], ["O", 0.5531, 0.6193, 0.278], ["Ga", 0.3645, 0.5339, 0.2621], ["O", 0.0941, 0.924, 0.8759], ["O", 0.5322, 0.1316, 0.4827], ["O", 0.6055, 0.6764, 0.5286], ["O", 0.9776, 0.5228, 0.8944], ["O", 0.3305, 0.2818, 0.8785], ["O", 0.7805, 0.6587, 0.3144], ["O", 0.93, 0.4152, 0.7937], ["Ga", 0.8657, 0.4945, 0.8415], ["Ga", 0.6046, 0.8387, 0.5156], ["O", 0.4292, 0.2578, 0.65], ["O", 0.392, 0.1003, 0.8288], ["Ga", 0.2345, 0.7013, 0.2841], ["Nb", 0.3779, 0.0396, 0.6528], ["Ga", 0.7582, 0.2417, 0.6371], ["Nb", 0.9198, 0.1533, 0.5641], ["O", 0.6195, 0.0077, 0.3987], ["O", 0.2292, 0.2878, 0.6846], ["O", 0.3518, 0.0779, 0.7188], ["O", 0.8019, 0.6336, 0.2044], ["O", 0.5468, 0.3462, 0.7521], ["O", 0.549, 0.8225, 0.7924], ["O", 0.0671, 0.2584, 0.6079], ["O", 0.2531, 0.6789, 0.4107], ["Nb", 0.7044, 0.9771, 0.8185], ["Ga", 0.606, 0.9224, 0.6362], ["O", 0.4865, 0.4349, 0.3663], ["Ga", 0.6535, 0.5198, 0.7915], ["O", 0.5801, 0.0796, 0.649], ["O", 0.9616, 0.7135, 0.6809], ["O", 0.2975, 0.8477, 0.6482], ["O", 0.7288, 0.6959, 0.4119], ["O", 0.9278, 0.6061, 0.3888], ["O", 0.0611, 0.2559, 0.5016], ["O", 0.065, 0.5501, 0.6262], ["O", 0.5165, 0.8084, 0.5818], ["O", 0.1558, 0.5617, 0.724], ["Ga", 0.6778, 0.5552, 0.2551], ["O", 0.852, 0.0809, 0.7714], ["H", 0.3856, 0.7336, 0.2049], ["H", 0.3866, 0.3476, 0.239], ["H", 0.8929, 0.6547, 0.2174], ["H", 0.315, 0.1399, 0.3083], ["H", 0.991, 0.1023, 0.8636], ["H", 0.9935, 0.6027, 0.9144], ["H", 0.2937, 0.2954, 0.9103], ["H", 0.6869, 0.1309, 0.8932]]}, "structure_after_r2scan": {"lattice_angstrom": [[11.0, 0.0, 0.0], [-5.5, 9.526, 0.0], [0.0, 0.0, 26.197]], "sites_fractional": [["Mo", 0.1217, 0.6975, 0.05], ["S", 0.7882, 0.364, 0.9909], ["S", 0.7888, 0.366, 0.1103], ["Mo", 0.2882, 0.0313, 0.0506], ["S", 0.9547, 0.6986, 0.9907], ["S", 0.9559, 0.6982, 0.1094], ["Mo", 0.1215, 0.198, 0.0506], ["S", 0.7881, 0.865, 0.9907], ["S", 0.7887, 0.8641, 0.1104], ["Mo", 0.2882, 0.5314, 0.051], ["S", 0.9542, 0.1973, 0.9911], ["S", 0.955, 0.198, 0.1103], ["Mo", 0.4546, 0.8649, 0.051], ["S", 0.1225, 0.5304, 0.9911], ["S", 0.1213, 0.5315, 0.1104], ["Mo", 0.4546, 0.3643, 0.0502], ["S", 0.1221, 0.032, 0.991], ["S", 0.1215, 0.0314, 0.1102], ["Mo", 0.622, 0.698, 0.0505], ["S", 0.2879, 0.3654, 0.9912], ["S", 0.2883, 0.3644, 0.1102], ["Mo", 0.788, 0.0309, 0.0509], ["S", 0.4549, 0.6984, 0.9912], ["S", 0.4556, 0.6983, 0.1104], ["Mo", 0.6215, 0.1984, 0.0512], ["S", 0.2888, 0.8648, 0.9908], ["S", 0.2871, 0.8639, 0.1102], ["Mo", 0.788, 0.5314, 0.0503], ["S", 0.4552, 0.1974, 0.9909], ["S", 0.4542, 0.1982, 0.1104], ["Mo", 0.9551, 0.8651, 0.0504], ["S", 0.6212, 0.5312, 0.9906], ["S", 0.6204, 0.53, 0.1096], ["Mo", 0.9552, 0.3648, 0.0506], ["S", 0.6209, 0.0316, 0.9922], ["S", 0.6215, 0.0315, 0.1108], ["O", 0.3216, 0.6367, 0.2294], ["O", 0.1833, 0.0135, 0.6432], ["O", 0.7361, 0.3708, 0.6566], ["Ga", 0.3895, 0.2644, 0.7265], ["O", 0.0915, 0.3191, 0.7528], ["Ga", 0.1444, 0.4826, 0.7936], ["O", 0.2638, 0.5054, 0.8418], ["O", 0.9212, 0.2964, 0.6849], ["O", 0.9928, 0.3681, 0.3894], ["Ga", 0.9651, 0.8511, 0.824], ["O", 0.3926, 0.304, 0.4769], ["O", 0.2931, 0.2575, 0.7878], ["O", 0.3728, 0.1159, 0.3389], ["O", 0.4662, 0.7775, 0.4686], ["O", 0.9934, 0.003, 0.5468], ["O", 0.3721, 0.5073, 0.7276], ["Ga", 0.1797, 0.4888, 0.3774], ["O", 0.8228, 0.2583, 0.4645], ["Ga", 0.792, 0.3889, 0.5316], ["Ga", 0.4641, 0.5907, 0.5872], ["Ga", 0.5479, 0.2767, 0.333], ["Ga", 0.5889, 0.2313, 0.8027], ["Ga", 0.8314, 0.3924, 0.4084], ["O", 0.7965, 0.4715, 0.4702], ["Ga", 0.1862, 0.7158, 0.6029], ["O", 0.0975, 0.0073, 0.7847], ["O", 0.5918, 0.54, 0.6141], ["Nb", 0.1788, 0.4426, 0.6855], ["O", 0.7413, 0.0005, 0.5088], ["O", 0.8357, 0.8004, 0.6126], ["Nb", 0.0597, 0.8885, 0.5234], ["Ga", 0.871, 0.6547, 0.4452], ["O", 0.3114, 0.2517, 0.5662], ["O", 0.8728, 0.6619, 0.8106], ["O", 0.1932, 0.135, 0.4011], ["Ga", 0.2592, 0.3277, 0.5149], ["O", 0.7876, 0.0362, 0.6165], ["O", 0.6017, 0.3177, 0.5544], ["O", 0.5124, 0.6982, 0.3717], ["O", 0.3442, 0.9314, 0.413], ["O", 0.5401, 0.5617, 0.8131], ["Nb", 0.5412, 0.6703, 0.7416], ["O", 0.8403, 0.2694, 0.5703], ["O", 0.1198, 0.1699, 0.874], ["Ga", 0.7502, 0.6497, 0.5672], ["O", 0.9624, 0.9735, 0.6991], ["O", 0.0902, 0.8678, 0.3476], ["O", 0.3273, 0.5166, 0.5293], ["O", 0.3067, 0.3378, 0.2395], ["O", 0.6988, 0.1557, 0.7836], ["O", 0.3788, 0.8199, 0.3224], ["Ga", 0.2281, 0.1982, 0.628], ["O", 0.3083, 0.5074, 0.6319], ["Ga", 0.6731, 0.0811, 0.461], ["O", 0.2405, 0.4087, 0.4271], ["O", 0.0629, 0.6488, 0.2797], ["O", 0.5765, 0.3468, 0.2696], ["Nb", 0.268, 0.6274, 0.4896], ["Ga", 0.968, 0.6814, 0.3291], ["O", 0.703, 0.4029, 0.8375], ["O", 0.6901, 0.6426, 0.732], ["O", 0.0497, 0.8294, 0.4476], ["O", 0.6885, 0.0365, 0.879], ["O", 0.3935, 0.0611, 0.5816], ["O", 0.0784, 0.4956, 0.488], ["O", 0.672, 0.2792, 0.3759], ["Ga", 0.0148, 0.323, 0.4557], ["O", 0.2378, 0.0224, 0.4928], ["Nb", 0.6129, 0.612, 0.3582], ["Nb", 0.9857, 0.8587, 0.6555], ["O", 0.5656, 0.7859, 0.6863], ["O", 0.8744, 0.735, 0.5104], ["Ga", 0.9097, 0.5303, 0.6438], ["O", 0.2564, 0.7403, 0.5378], ["Ga", 0.3353, 0.3134, 0.4119], ["Ga", 0.0673, 0.1311, 0.7445], ["Nb", 0.426, 0.1629, 0.5224], ["Ga", 0.5909, 0.3756, 0.6211], ["O", 0.835, 0.904, 0.8413], ["Ga", 0.8812, 0.2616, 0.7544], ["Nb", 0.4406, 0.834, 0.3896], ["O", 0.0822, 0.8051, 0.5828], ["O", 0.8417, 0.5411, 0.5783], ["Nb", 0.2419, 0.1021, 0.843], ["Nb", 0.1972, 0.9676, 0.4018], ["O", 0.2406, 0.5189, 0.3125], ["Ga", 0.3662, 0.422, 0.8312], ["O", 0.5506, 0.594, 0.2811], ["Ga", 0.3627, 0.508, 0.2645], ["O", 0.1229, 0.917, 0.8672], ["O", 0.533, 0.1112, 0.4853], ["O", 0.6086, 0.6559, 0.5297], ["O", 0.0239, 0.5764, 0.8895], ["O", 0.3718, 0.3006, 0.8822], ["O", 0.7821, 0.6366, 0.3155], ["O", 0.955, 0.4243, 0.7969], ["Ga", 0.8948, 0.517, 0.8404], ["Ga", 0.6047, 0.8165, 0.5169], ["O", 0.4307, 0.2513, 0.6543], ["O", 0.4182, 0.1149, 0.8327], ["Ga", 0.2369, 0.6795, 0.2849], ["Nb", 0.3823, 0.0289, 0.6578], ["Ga", 0.7708, 0.2217, 0.6401], ["Nb", 0.9205, 0.1316, 0.5643], ["O", 0.618, 0.9854, 0.401], ["O", 0.2139, 0.251, 0.6933], ["O", 0.3693, 0.0764, 0.7237], ["O", 0.7857, 0.6102, 0.2027], ["O", 0.5695, 0.3485, 0.7541], ["O", 0.577, 0.8268, 0.7892], ["O", 0.0671, 0.2212, 0.6081], ["O", 0.2539, 0.6577, 0.4132], ["Nb", 0.731, 0.982, 0.8164], ["Ga", 0.603, 0.9077, 0.6355], ["O", 0.4882, 0.4127, 0.3694], ["Ga", 0.6784, 0.5275, 0.7895], ["O", 0.5851, 0.0671, 0.6516], ["O", 0.965, 0.6918, 0.6813], ["O", 0.3038, 0.8373, 0.6514], ["O", 0.7312, 0.6732, 0.4129], ["O", 0.9321, 0.5852, 0.3896], ["O", 0.0648, 0.2391, 0.5043], ["O", 0.0805, 0.5398, 0.6311], ["O", 0.5144, 0.7867, 0.5824], ["O", 0.1813, 0.574, 0.7282], ["Ga", 0.6763, 0.5326, 0.257], ["O", 0.8823, 0.0915, 0.7703], ["H", 0.3772, 0.6959, 0.2016], ["H", 0.3854, 0.321, 0.2417], ["H", 0.8807, 0.633, 0.2104], ["H", 0.3168, 0.1134, 0.31], ["H", 0.0205, 0.1029, 0.8771], ["H", 0.0573, 0.673, 0.8988], ["H", 0.3019, 0.2909, 0.9073], ["H", 0.699, 0.1203, 0.8946]]}, "definitions": "The barrier for holes is the channel's valence edge less the insulator's, and that for electrons is the insulator's conduction edge less the channel's. By our own rule, the glass's valence edge passes over one filled level for every 20 anions, which in oxides usually puts it 0.2 to 0.7 eV under the highest, and with nitrogen can put it further. Its conduction edge passes over up to as many empty levels that are spread over fewer than ten atoms.", "run_times": ["r²SCAN and HSE06 on the channel in our DFT code, 2 runs (3 to 12 atoms): 8 to 30 s each on 16 vCPUs (AMD EPYC, Intel Xeon).", "melt, quench and vibrations of the glass with PET-MAD, 6 runs (112 atoms): 2,828 to 3,188 s each on 4 vCPUs (AMD EPYC).", "r²SCAN relaxation of the glass in our DFT code, 6 runs (112 atoms): 239 to 652 s each on 16 vCPUs (AMD EPYC).", "levels of the glass in our DFT code, once with HSE06 and twice with dielectric-dependent PBE0, 6 runs (112 atoms): 345 to 724 s each on 16 vCPUs (AMD EPYC, Intel Xeon).", "melt and quench of the film with PET-MAD, 16 runs (135 atoms): 1,476 to 3,249 s each on 4 vCPUs (AMD EPYC, Intel Xeon).", "relaxation of the sheet on the film with PET-MAD and D3, 16 runs (171 atoms): 397 to 659 s each on 4 vCPUs (AMD EPYC, Intel Xeon).", "r²SCAN+rVV10 relaxation of the stack in our DFT code, 16 runs (171 atoms): 58 to 159 s each on 16 vCPUs (AMD EPYC, Intel Xeon)."]}